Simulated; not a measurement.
{"formula": "Sr3Zn3Al", "space_group": "C2/m", "property": "electric field gradients and quadrupole couplings", "method": {"name": "r²SCAN", "program": "dft", "known_error": "In our tests on 74 crystals, none a known magnet or with a U, 83 quadrupole couplings lay typically 10% from the measured ones, but small ones can be far off, and in four salts with nearly degenerate d orbitals Fe's Mössbauer splittings were mostly 1.6 to 3 times too large."}, "notes": ["The gradients are for atoms at rest. Vzz is the tensor's principal value of largest size. A coupling is the size of eQVzz/h, for the isotope's tabulated quadrupole moment Q (Stone, IAEA, INDC(NDS)-0833, 2021). A site's number counts its element's sites in the structure's order.", "The gradients are those of the magnetic state, whose order, uneven filling of the orbitals or slight distortion can give a site a gradient or an asymmetry that the structure's symmetry forbids. Where it makes a site's atoms differ, the largest is given. An NQR line leaves out the hyperfine field of that order, which would split it."], "caution": "The crystal's structure or ground state is in some doubt; see the notes after the results.", "values": {"sites": {"Sr1": {"Vzz_1e21_V_per_m2": 3.11, "asymmetry": 0.14, "isotope": "87Sr", "quadrupole_coupling_size_MHz": 22.9, "highest_NQR_line_MHz": 3.82}, "Sr2": {"Vzz_1e21_V_per_m2": 2.43, "asymmetry": 0.12, "isotope": "87Sr", "quadrupole_coupling_size_MHz": 17.9, "highest_NQR_line_MHz": 2.99}, "Sr3": {"Vzz_1e21_V_per_m2": 3.05, "asymmetry": 0.01, "isotope": "87Sr", "quadrupole_coupling_size_MHz": 22.5, "highest_NQR_line_MHz": 3.75}, "Zn1": {"Vzz_1e21_V_per_m2": -3.83, "asymmetry": 0.32, "isotope": "67Zn", "quadrupole_coupling_size_MHz": 11.3, "highest_NQR_line_MHz": 3.32}, "Zn2": {"Vzz_1e21_V_per_m2": -5.18, "asymmetry": 0.32, "isotope": "67Zn", "quadrupole_coupling_size_MHz": 15.3, "highest_NQR_line_MHz": 4.5}, "Zn3": {"Vzz_1e21_V_per_m2": -5.54, "asymmetry": 0.52, "isotope": "67Zn", "quadrupole_coupling_size_MHz": 16.3, "highest_NQR_line_MHz": 4.68}, "Al": {"Vzz_1e21_V_per_m2": 1.32, "asymmetry": 0.15, "Vzz_axis": "towards a neighbouring Zn", "isotope": "27Al", "quadrupole_coupling_size_MHz": 4.68, "highest_NQR_line_MHz": 1.4}}}, "structure": {"cell": {"a": 11.499, "b": 4.674, "c": 15.745, "beta": 110.76}, "sites": [["Sr", "4i", 0.0384, 0, 0.3901], ["Sr", "4i", 0.104, 0, 0.9212], ["Sr", "4i", 0.2622, 0, 0.2352], ["Zn", "4i", 0.3597, 0, 0.4594], ["Zn", "4i", 0.4074, 0, 0.9204], ["Zn", "4i", 0.4327, 0, 0.7621], ["Al", "4i", 0.2519, 0, 0.6005]], "relaxed_in": "r²SCAN", "starting_structure": "a calculated one from the Alexandria database"}, "ground_state": {"method": "r²SCAN", "program": "dft", "energy_above_hull_meV_per_atom": 13, "magnetic_order": "ferromagnetic", "kind_of_order_is_decided_in_this_method": false}, "notes_on_the_results": {"notes": ["By Löwdin's projections, Al's p orbital along the axis of Vzz holds 0.92 electrons, and the two across it 1.00 each on average. These counts move charge from anions to cations, so they compare only between sites with like neighbours, and to about 0.03 electron. In our tests an imbalance of under 0.2 electron followed the gradient poorly.", "At Sr1, Sr2, Sr3, Zn1, Zn2 and Zn3, a coarser mesh of k-points may change the gradient by up to a quarter, or by 0.04 × 10²¹ V/m² where it is small.", "The remaining notes are on the crystal's structure and ground state.", "The magnetic order is undecided, since no order with opposed spins was tried. DFT often gives a metal weak moments that the real one lacks, so this one's may not be real."]}, "run_times": {"this_property": ["r²SCAN single point with electric field gradients, 2 runs (14 atoms, spin-polarised): 84 s (288 k-points) and 2.9 min (540 k-points) on 16 vCPUs (AMD EPYC).", "r²SCAN single point (14 atoms, 288 k-points, spin-polarised): 1.8 min on 16 vCPUs (AMD EPYC).", "Together these used 97 vCPU-minutes."]}}